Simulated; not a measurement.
{"formula": "Ba2CuTeO6", "space_group": "C2/m", "property": "the optical frequencies, with the atoms that move in each", "method": {"name": "lattice dynamics at Γ, starting from the crystal as relaxed in rVV10", "program": "VASP 6.6.1", "run_in": "rVV10", "as_run": ["VASP calculated the vibrations at Γ from displacements in rVV10, for the relaxed crystal, in its magnetic order and averaged over that order's domains."], "in_general": "The harmonic frequencies at the zone centre of the primitive cell are calculated in the ground state's own method and magnetic order, for a metal or an insulator. They leave out the longitudinal shift, anharmonicity and the rest of the zone, so they can't show that a crystal is stable. Against 15 or more crystals' measurements, r²SCAN's and HSE06's highest frequency was typically 2 or 3% off, more if soft. Our DFT code gives the force constants, or VASP the forces on displaced atoms, from which our own scripts take them. The scripts impose the crystal's symmetry and the acoustic sum rule, and find the modes."}, "notes": ["VASP calculated the vibrations at Γ from displacements in rVV10, for the relaxed crystal, in its magnetic order and averaged over that order's domains."], "values": {"lowest_optical_vibration_at_Γ_in_cm⁻¹": 49, "highest_vibration_at_Γ_without_the_longitudinal_shift_in_cm⁻¹": 617}, "structure": {"cell": {"a": 10.501, "b": 5.767, "c": 10.278, "beta": 106.85}, "sites": [["Ba", "4i", 0.1319, 0, 0.388], ["Ba", "4i", 0.2844, 0, 0.85], ["Cu", "4i", 0.4058, 0, 0.2119], ["Te", "2a", 0, 0, 0], ["Te", "2d", 0, 0.5, 0.5], ["O", "4i", 0.1657, 0, 0.1479], ["O", "4i", 0.3605, 0, 0.5933], ["O", "8j", 0.0818, 0.245, 0.9114], ["O", "8j", 0.0987, 0.2684, 0.6336]], "relaxed_in": "rVV10", "starting_structure": "a calculated one from the Open Quantum Materials Database"}, "notes_on_the_results": {"notes": ["Optical vibrations at Γ in cm⁻¹, each with the element that has the largest share of its kinetic energy: 49 (54% Ba), 57 (48% Ba), 73 (74% Ba), 82 (49% Ba), 84 (78% Ba), 94 (86% Ba), 97 (93% Ba), 104 (61% O), 104 (60% Ba), 116 (96% Ba), 119 (81% Ba), 121 (64% Cu), 124 (64% O), 127 (58% Ba), 128 (51% Ba), 129 (62% Cu), 142 (40% Te), 143 (45% Ba), 151 (89% O), 162 (90% O), 165 (63% O), 173 (56% O), 187 (73% Te), 209 (86% O), 225 (84% O), 226 (98% O), 236 (61% O), 238 (55% Cu), 244 (72% Cu), 259 (73% O), 280 (55% O), 291 (93% O), 306 (73% O), 308 (62% O), 320 (86% O), 325 (100% O), 334 (99% O), 334 (68% O), 355 (70% O), 356 (76% O), 362 (100% O), 367 (100% O), 381 (99% O), 406 (83% O), 437 (95% O), 512 (97% O), 521 (100% O), 526 (100% O), 527 (91% O), 532 (100% O), 537 (89% O), 546 (87% O), 571 (89% O), 575 (94% O), 611 (99% O), 615 (86% O), 617 (99% O). In a polar crystal these are the transverse frequencies.", "Each element's frequency in cm⁻¹, if one of its atoms moved in every primitive cell, all in step, with the other atoms held, as a root mean square over sites and directions: Ba 106, Cu 205, Te 273 and O 389. The root mean square of all the frequencies at Γ, with the three acoustic ones as zero, is 324 cm⁻¹."]}, "run_times": {"this_calculation": ["VASP, rVV10 forces in one displaced cell for Γ phonons, 66 runs (40 atoms, 48 k-points, spin-polarised): 27 to 90 min each on 16 vCPUs, summing to 42 h."]}}